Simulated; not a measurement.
{"formula": "GdYPBr2", "space_group": "P3m1", "property": "magnetic ground state among collinear orders", "method": {"name": "r²SCAN+rVV10", "program": "dft", "known_error": "On compounds whose moments are Gd's in our tests, it told rightly whether a magnet has a net moment or is an antiferromagnet in 74 of 88, and gave a net moment to 14 of the 68 antiferromagnets. Its competing phases and elements may have used any of our builds. Put on one zero, their energies agreed within 0.13 meV per atom in nine of ten, but about one magnetic run in fifty ended in another state."}, "notes": ["The moments are spins alone, and a site's is that within a sphere whose radius is about 0.4 of its atom's shortest bond.", "Without a U, r²SCAN+rVV10 can turn an insulating oxide or halide with moments into a metal."], "caution": "Some of these results are doubtful; see the notes after them.", "values": {"magnetic_order": "antiferromagnetic", "kind_of_order_is_decided_in_this_method": true, "net_moment_μB_per_formula_unit": 0.0, "site_moments_μB": {"Gd": [7.03, -7.03]}, "list_of_orders": [{"order": "the ground state's order (spins opposed in 2/3 of the Gd–Gd pairs at 4.00 Å, 1/3 at 6.93 Å and all at 9.85 Å)", "energy_meV_per_magnetic_atom": -12.3}, {"order": "spins opposed in 2/3 of the Gd–Gd pairs at 4.00 Å, 2/3 at 6.93 Å and all at 9.85 Å", "energy_meV_per_magnetic_atom": -1.1}, {"order": "spins opposed in 2/3 of the Gd–Gd pairs at 4.00 Å, 2/3 at 6.93 Å and none at 9.85 Å", "energy_meV_per_magnetic_atom": -1.1}, {"order": "spins opposed in none of the Gd–Gd pairs at 4.00 Å, none at 6.93 Å and all at 9.85 Å", "energy_meV_per_magnetic_atom": -0.2}, {"order": "parallel spins", "energy_meV_per_magnetic_atom": 0}]}, "structure": {"cell": {"a": 4.005, "c": 9.841}, "sites": [["Gd", "1a", 0, 0, 0], ["Y", "1b", "1/3", "2/3", 0.3117], ["P", "1c", "2/3", "1/3", 0.1582], ["Br", "1a", 0, 0, 0.4946], ["Br", "1b", "1/3", "2/3", 0.814]], "relaxed_in": "r²SCAN+rVV10", "starting_structure": "a calculated one from the Open Quantum Materials Database"}, "ground_state": {"method": "r²SCAN+rVV10", "program": "dft", "energy_above_hull_meV_per_atom": 0}, "notes_on_the_results": {"notes": ["By their coarse meshes of k-points, the list's energies can be several meV off.", "The crystal's relaxation moved far from the starting structure.", "Spins are opposed in 2/3 of the Gd–Gd pairs at 4.00 Å.", "This is the lowest state found from eight collinear starts. The list's distances and energies, per Gd, are from rougher runs with fewer k-points, on the structure relaxed from parallel spins. With the two compared states relaxed and with the full k-points, this state lies 12.5 meV per Gd below parallel spins.", "By our own fit to the orders' energies, the couplings compete. So a non-collinear order, which this search leaves out, is likely to be lower.", "r²SCAN+rVV10 can choose the wrong magnetic order in a metal."]}}